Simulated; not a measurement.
{"formula": "CeB2O4Cl", "space_group": "P-1", "property": "magnetic ordering temperature, exchange couplings and magnons", "method": {"name": "r²SCAN+U (U = 1 eV on Ce) fit to collinear orders' energies, with a classical Monte Carlo", "program": "The DFT code and UppASD 6.0.2", "known_error": "Our tests had too few crystals with such spins to give its error."}, "notes": ["These values belong to the calculated collinear order, which may well not be the real one, and another order would have others.", "The couplings are from the energies of collinear orders, with the relaxed crystal held. 16 runs were made, in cells of up to 32 atoms. The k-meshes have 24 to 48 points.", "The Curie–Weiss temperature is much rougher than an ordering temperature, and can have the wrong sign where couplings compete.", "With the same couplings, quantum spins S would have mean-field and Curie–Weiss temperatures (S + 1)/S times as large as these classical ones.", "With a U the couplings and magnons may still be too strong. Classical spins order too low, which can hide that in the temperature.", "The remaining notes are on the crystal's structure and ground state.", "In our tests on UO₂, CeO₂ and CeF₃, the gap in r²SCAN+U was about 1 to 3 eV too narrow (against the measured gaps in Chen and Kaltsoyannis, J. Phys. Chem. C 126, 11426, 2022; Lukens et al., Chemical Science, 2023; and Itoh et al., Journal of Luminescence, 2009).", "r²SCAN+U can choose the wrong magnetic order, or give one to a crystal that really has none."], "caution": "Some of these results are doubtful; see the notes after them.", "values": {"curie_temperature_K": null}, "structure": {"cell": {"a": 4.221, "b": 6.601, "c": 8.135, "alpha": 82.23, "beta": 89.12, "gamma": 72.21}, "sites": [["Ce", "2i", 0.2067, 0.0366, 0.2205], ["B", "2i", 0.1691, 0.348, 0.8529], ["B", "2i", 0.4336, 0.4396, 0.1932], ["O", "2i", 0.0956, 0.466, 0.1766], ["O", "2i", 0.1621, 0.1528, 0.9211], ["O", "2i", 0.3689, 0.7615, 0.792], ["O", "2i", 0.4815, 0.3722, 0.8185], ["Cl", "2i", 0.1471, 0.2013, 0.5436]], "relaxed_in": "r²SCAN+U (U = 1 eV on Ce)", "starting_structure": "a measured one from the Crystallography Open Database"}, "ground_state": {"method": "r²SCAN+U", "program": "dft", "energy_above_hull_meV_per_atom": 0, "magnetic_order": "ferromagnetic", "kind_of_order_is_decided_in_this_method": false}, "notes_on_the_results": {"notes": ["Because of the f moments of Ce, none of the figures below is given as a value.", "They are fitted to E = −Σ J e·e over pairs of unit vectors, so a positive J favours parallel spins. There are 7 couplings, out to 6.6 Å, which take in those of longer bonds. The fit misses the energies by 0.00 meV per spin, where those energies span 0.07 meV per spin. The spins are Ce 1.0 μB, by the orders' net moments. Spin–orbit coupling is left out, and the functional describes the f moments of Ce badly, so what follows may be far from the truth.", "The chief couplings in meV, each with the first atom's number of such neighbours: Ce–Ce −0.02 (1 at 4.16 Å), +0.01 (2 at 4.22 Å), −0.01 (1 at 4.32 Å), −0.02 (1 at 4.86 Å), +0.01 (1 at 5.11 Å), +0.01 (1 at 6.41 Å), 0.00 (2 at 6.60 Å).", "All of one atom's couplings add up to: Ce 0.00 meV.", "Cooled in UppASD, the model ends in a spiral with a period of about 9.2 Å, 0.03 meV per spin below this order. That gain is 97.0% of the cooled state's energy. In that state the Ce–Ce pairs at 4.16 Å that are parallel in this order have a mean cosine of −0.99, and the Ce–Ce pairs at 4.86 Å that are parallel in this order have a mean cosine of −0.81.", "In a classical Monte Carlo (UppASD) the cooled state orders at 0.09 K, against 0.23 K in mean field. That state isn't the collinear order that was calculated. The Curie–Weiss temperature is +0.01 K.", "The remaining notes are on the crystal's structure and ground state.", "The magnetic order is undecided, since the lowest states are too close to rank with confidence.", "The gap depends on the order: in r²SCAN+U and on the same k-points, another state, with opposed spins and no net moment, has a gap that is 0.06 eV wider."]}, "run_times": {"this_property": ["r²SCAN+U single point, 16 runs (spin-polarised): from 31 s (16 atoms, 48 k-points) to 58 s (32 atoms, 24 k-points) on 16 vCPUs (AMD EPYC), summing to 12 min.", "UppASD, classical Heisenberg Monte Carlo temperature scan with the model's ground state (2 spins and 9 couplings per cell, supercells of some thousands of spins): 31 s on 16 vCPUs (AMD EPYC).", "Together these used 3.3 vCPU-hours."]}}